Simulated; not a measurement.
{"formula": "NiV2O6", "space_group": "P-31m", "property": "magnetic ordering temperature, exchange couplings and magnons", "method": {"name": "r²SCAN+U (U = 2.4 eV on Ni and 1 eV on V) fit to collinear orders' energies, with a classical Monte Carlo", "program": "The DFT code and UppASD 6.0.2", "known_error": "On oxides and fluorides with a U it was mostly too low, and came within a quarter of the measured ordering temperature for 7 of 9 in our first test but only 1 of 11 in a second, where it gave 0.1 to 2 times the measured one, and it was far too high for a ferromagnetic iodide."}, "notes": ["These values belong to the calculated collinear order, which may well not be the real one, and another order would have others.", "The couplings are from the energies of collinear orders, with the relaxed crystal held. 18 runs were made, in cells of up to 36 atoms. The k-meshes have 24 to 75 points.", "The model leaves out anisotropy, which can hold a collinear order against a small gain.", "The Curie–Weiss temperature is much rougher than an ordering temperature, and can have the wrong sign where couplings compete.", "A coupling's neighbours are the number of such pairs that an atom of its first site has, on average.", "With the same couplings, quantum spins S would have mean-field and Curie–Weiss temperatures (S + 1)/S times as large as these classical ones.", "With a U the couplings and magnons may still be too strong. Classical spins order too low, which can hide that in the temperature.", "The remaining notes are on the crystal's structure and ground state.", "In our tests on oxides of divalent Mn or Ni, the gap in r²SCAN with a U was mostly too narrow, by up to 1.8 eV.", "r²SCAN+U can choose the wrong magnetic order, or give one to a crystal that really has none."], "caution": "Some of these results are doubtful; see the notes after them.", "values": {"neel_temperature_K": null, "mean_field_temperature_K": null, "curie_weiss_temperature_K": -52, "model_keeps_the_order": false, "magnon_bandwidth_meV": null, "mean_spins_with_what_they_induce_μB": {"Ni": 2.0}, "chief_couplings": [{"pair": "Ni–Ni", "distance_Å": 4.37, "neighbours": 2, "spins": "opposed", "J_meV": -0.57}, {"pair": "Ni–Ni", "distance_Å": 4.83, "neighbours": 6, "spins": "parallel", "J_meV": -0.21}, {"pair": "Ni–Ni", "distance_Å": 6.51, "neighbours": 6, "spins": "opposed", "J_meV": -2.23}, {"pair": "Ni–Ni", "distance_Å": 6.51, "neighbours": 6, "spins": "opposed", "J_meV": 0.38}]}, "measured": ["Measured on NiV2O6 (P-1): Curie-Weiss temperature 6.8 K (for Ni, from a Curie–Weiss fit, on a polycrystal)."], "structure": {"cell": {"a": 4.826, "c": 4.372}, "sites": [["Ni", "1a", 0, 0, 0], ["V", "2d", "1/3", "2/3", 0.5], ["O", "6k", 0.3536, 0, 0.2678]], "relaxed_in": "r²SCAN+U (U = 2.4 eV on Ni and 1 eV on V)", "starting_structure": "a calculated one from the Open Quantum Materials Database"}, "ground_state": {"method": "r²SCAN+U", "program": "dft", "energy_above_hull_meV_per_atom": 90, "magnetic_order": "antiferromagnetic"}, "notes_on_the_results": {"notes": ["Some of its fitted couplings may be false, so none of these values can be relied on.", "They are fitted to E = −Σ J e·e over pairs of unit vectors, so a positive J favours parallel spins. There are 6 couplings, out to 8.7 Å, which take in those of longer bonds. Of the couplings, 2 are too small to tell from none, and taken as none. The fit misses the energies by 0.05 meV per spin, where those energies span 12 meV per spin.", "All of one atom's couplings add up to: Ni +11.0 meV. In such a sum each counts as positive where it favours this order. In the model, parallel spins lie 12 meV per spin above this order, with the structure held.", "Cooled in UppASD, the model ends in a spiral or canted state, 2.0 meV per spin below this order. That gain is 26.2% of the cooled state's energy. In that state the Ni–Ni pairs at 4.83 Å that are parallel in this order have a mean cosine of −0.50, and the Ni–Ni pairs at 6.51 Å that are opposed in this order have a mean cosine of −0.15.", "In a classical Monte Carlo (UppASD) the cooled state orders at 44 K, against 58 K in mean field. Since that state isn't the collinear order that was calculated, neither of its temperatures is given as a value.", "The fit has strong couplings of opposite signs at about 6.5 Å. They may stand in for a longer bond that it lacks, in which case its ordering temperature and magnons may be far off.", "The remaining notes are on the crystal's structure and ground state.", "Another structure of this formula, a measured one (COD 2002496) in space group P-1, lies 90 meV per atom below the crystal."]}, "run_times": {"this_property": ["r²SCAN+U single point, 6 runs (18 atoms, spin-polarised): from 12 s (75 k-points) to 19 s (48 k-points) on 4 vCPUs (AMD EPYC), summing to 92 s.", "r²SCAN+U single point, 12 runs (36 atoms, spin-polarised): from 7 s (24 k-points) to 21 s (30 k-points) on 16 vCPUs (AMD EPYC), summing to 3.0 min.", "UppASD, classical Heisenberg Monte Carlo temperature scan with the model's ground state (2 spins and 20 couplings per cell, supercells of some thousands of spins): 24 s on 16 vCPUs (AMD EPYC).", "Together these used 60 vCPU-minutes."]}}